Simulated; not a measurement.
{"formula": "RuSi", "space_group": "P2_13", "property": "point defect", "of": {"defect": "Sb on Si's site"}, "method": {"name": "r²SCAN supercell at one k-point, searched from several starting structures in PBEsol, corrected for its size, and set against HSE06's band edges, with the energies of the states that are stable or nearly so from a larger supercell of 160 atoms", "program": "VASP 6.6.1, with our DFT code for the band edges and the permittivity, and pydefect 0.10.1 for the correction", "known_error": "Twenty donors' levels were 0.15 eV from measured ones on average, but the seven deeper than 0.1 eV were 0.4 off and the worst 1.4; formation energies were 0.5 eV off for Schottky and Frenkel pairs, nearly all in halides, and a like calculation of neutral oxygen vacancies was 0.8 eV off; those tests had no larger supercell."}, "notes": ["This method has missed carriers that trap themselves on low-spin Co in its oxides, so it may miss one on Ru here, and a level near a band edge may in truth be deeper.", "The remaining notes are on the crystal's structure and ground state.", "In an intermetallic compound, boride, carbide or silicide of a transition metal, the gap in r²SCAN can be too wide as well as too narrow."], "caution": "Some of these results are doubtful; see the notes after them.", "structure": {"cell": {"a": 4.705}, "sites": [["Ru", "4a", 0.1207, 0.1207, 0.1207], ["Si", "4a", 0.4125, 0.4125, 0.4125]], "relaxed_in": "r²SCAN", "starting_structure": "a calculated one from the Materials Project"}, "values": {"host_band_gap_eV": 0.74, "stable_charges": [1, 0], "further_charges_may_be_stable": true, "transition_levels": [{"charges": "+1/0", "above_valence_band_eV": 0.65, "below_conduction_band_eV": 0.1, "kind": "probably a shallow donor"}], "formation_energy_with_fermi_level_at_valence_band_top_eV": {"+1": 1.12, "0": 1.77}, "formation_energy_with_fermi_level_in_mid_gap_eV": 1.5, "growth_for_these_energies": {"favours_the_defect": "most", "chemical_potentials_from_elements_at_0_K_eV": {"Sb": -0.43, "Si": -1.32}, "in_equilibrium_with": ["elemental Ru", "solid RuSb₂ from the Materials Project"]}, "unpaired_electrons": {"+1": 0, "0": 1}}, "ground_state": {"method": "r²SCAN", "program": "our DFT code", "energy_above_hull_meV_per_atom": 0, "magnetic_order": "none"}, "notes_on_the_results": {"notes": ["Charges from +1 to −1 were calculated, in a supercell of 72 atoms whose images lie 10.5 Å apart. There, at one mean-value k-point, away from Γ, VASP relaxed nine defect structures with PBEsol, and then, with r²SCAN, the best at each charge that the defect held. A relaxation stops, often at its first step in the second functional, once it is predicted to gain under 4 meV more in the first or 8 meV in the second, and that gain is counted. One that runs out of steps may have up to 50 meV left. The size correction (after Kumagai and Oba) uses a static permittivity of 46, from our DFT code's perturbation theory with r²SCAN. That functional gives this crystal a direct gap of only 0.40 eV, so the permittivity is a rough one, from a coarse k-mesh that avoids the points of high symmetry.", "Aligned by the mean electrostatic potential, HSE06's valence-band top lies 0.29 eV below r²SCAN's, and its conduction-band bottom 0.16 eV above r²SCAN's, whose gap is 0.29 eV with the supercell's settings. Unless it is said below, a deep level stays put while those edges move, so its depth changes by that edge's shift.", "With r²SCAN, VASP also relaxed the states that are stable or nearly so in a larger supercell, of 160 atoms whose images lie 14.1 Å apart, and corrected them likewise. That changed their energies by −0.02 eV at +1 and 0.00 eV at 0. The results include those changes, while the structures and any other state's energy are the first cell's. Counting from the valence-band top, the first cell alone gave (+1/0) at 0.63 eV.", "At a charge of 0 the electron has a wide orbital made of the band's own states, so that electron's energy is counted from the conduction-band bottom, and moves with it from r²SCAN to HSE06.", "At a charge of +1, it has 7 Ru at 2.50 to 2.71 Å and 6 Si at 2.97 to 3.00 Å, where Si had 7 Ru at 2.38 to 2.70 Å and 6 Si at 2.92 Å. At a charge of 0, with one unpaired electron and 42% of the atoms' spin on four Ru, it has 7 Ru at 2.50 to 2.72 Å and 6 Si at 2.98 Å, where Si had 7 Ru at 2.38 to 2.70 Å and 6 Si at 2.92 Å.", "These further numbers aren't settled. A state at a charge of −1 isn't counted, since a carrier is too loosely held for this method to be trusted on its energy. If it is counted, then by r²SCAN's own states, at +1, 0 and −1, (0/−1) lies 0.02 eV below the conduction-band bottom. A carrier in a wide orbital is counted from its band edge there, and moves with it from r²SCAN to HSE06. The energy of so spread an electron depends on the cell. At its one k-point, the perfect crystal's lowest empty level lies 0.01 eV above the conduction-band bottom.", "The level (+1/0) is probably shallow, since nearly all of its depth is the correction for the cell's size. Only the nearest neighbours are listed, so longer bonds may be left out."]}, "run_times": {"this_property": ["Our DFT code, r²SCAN single point (8 atoms, 5×5×5 k-mesh): 2 s on 4 vCPUs (AMD EPYC).", "Our DFT code, HSE06 single point with band energies, 3 runs (8 atoms, 128 k-points): from 31 s (bands at 3 k-points) to 77 s (bands at 10 k-points) on 16 vCPUs (AMD EPYC), summing to 3.0 min.", "Our DFT code, r²SCAN single point with band energies (8 atoms, 250 k-points, bands at 4 k-points): 3 s on 4 vCPUs (AMD EPYC).", "Our DFT code, r²SCAN DFPT permittivity and Born charges with their ground state (8 atoms, 5×5×5 k-mesh): 69 s on 4 vCPUs (AMD EPYC).", "Our DFT code, r²SCAN DFPT Γ-point phonons with their ground state (8 atoms, 5×5×5 k-mesh): 4.8 min on 4 vCPUs (AMD EPYC).", "pydefect, finite-size charge corrections, 10 runs: 2 to 3 s each on 4 vCPUs (AMD EPYC), summing to 21 s.", "Its runs, timed or not, include those on the perfect crystal, and any on an element, but not those behind its hull of competing phases."]}}